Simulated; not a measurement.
{"formula": "K3TlCe2Se6", "space_group": "C2/m", "property": "effective masses", "method": {"name": "r²SCAN+rVV10 without spin–orbit coupling or phonons, as the bare bands' conductivity masses, averaged over each edge's carriers at 300 K", "program": "The DFT code and BoltzTraP2 26.3.1"}, "notes": ["A carrier's mass is the harmonic mean over directions.", "The distance to the next band is the least at one k-point, among the states within 0.1 eV of the edge.", "A density-of-states mass gives the effective density of states at 300 K, and can lie under the conductivity mass where a band isn't parabolic.", "Spin–orbit coupling on its heavy atoms can change the masses markedly.", "Values are capped at 50 mₑ. A heavier mass is only rough, and the interpolation's noise can make it far too light.", "Coordinates of k are in the reciprocal axes of the conventional cell.", "The remaining notes are on the crystal's structure and ground state.", "r²SCAN leaves the 4f electron of trivalent Ce at the Fermi level, which can make an insulator a metal. A partly filled 4f shell has several states in r²SCAN, and a calculation can end in one that is up to 0.1 eV per atom above the lowest.", "Without spin–orbit coupling, a narrow gap in r²SCAN+rVV10 of a compound of Sb, Te, Hg or Tl can be too wide as well as too narrow."], "caution": "Some of these results are doubtful; see the notes after them.", "structure": {"cell": {"a": 7.598, "b": 13.109, "c": 7.842, "beta": 108.8}, "sites": [["K", "2a", 0, 0, 0], ["K", "4g", 0, 0.3467, 0], ["Tl", "2d", 0, 0.5, 0.5], ["Ce", "4h", 0, 0.1682, 0.5], ["Se", "4i", 0.2036, 0, 0.7083], ["Se", "8j", 0.2436, 0.184, 0.2864]], "relaxed_in": "r²SCAN+rVV10", "starting_structure": "a calculated one from the Alexandria database"}, "values": {"electron_mass_mₑ": "over 50", "electron_masses_by_direction_mₑ": {"along a": "over 50", "along b": "over 50", "normal to the ab plane": "over 50"}, "electron_density_of_states_mass_mₑ": 26, "effective_density_of_conduction_states_at_300_K_per_cm3": 3.3e+21, "conduction_bottom_at": "zone-boundary point k = (0, 0, 0.5)", "distance_to_the_next_conduction_band_eV": 0.0, "hole_mass_mₑ": 4.1, "hole_masses_by_direction_mₑ": {"at 10° from a": 2.8, "along b": 3.4, "at 10° from the normal to the ab plane": 14}, "hole_density_of_states_mass_mₑ": 5.3, "effective_density_of_valence_states_at_300_K_per_cm3": 3.1e+20, "valence_top_at": "zone-boundary point k = (0, 0, 0.5)", "distance_to_the_next_valence_band_eV": 0.67}, "ground_state": {"method": "r²SCAN+rVV10", "program": "dft", "energy_above_hull_meV_per_atom": 23, "magnetic_order": "none"}, "notes_on_the_results": {"notes": ["Electrons, whose edge lies at the zone-boundary point k = (0, 0, 0.5): 80 mₑ along a, 84 along b and 5500 normal to the ab plane, with a harmonic mean of 120. Their density-of-states mass, with all bands and valleys, is 25.9 mₑ. At the edge's own wavevector, the next band lies 0.05 eV higher. Among the states within 0.1 eV of the edge, that vertical distance falls to zero.", "The gap of these bands, 0.55 eV, is well under HSE06's with spin–orbit coupling, 1.04, so their edges may be other states than the real ones, or have other shapes.", "The conduction band may be cerium's 4f, which r²SCAN misplaces.", "The remaining notes are on the crystal's structure and ground state.", "Its Ce comes out tetravalent, with no moment, which is doubtful in a compound without N, O, F or Cl: in our tests Ce was trivalent in all 30 such compounds that had a gap and a measured structure, though most of their formulas ask for that. So the real crystal, if it exists, may have moments on Ce, and then a narrower gap or none, whatever the method's usual error."], "on_the_method": {"known_error": "We have no test on bands as narrow as its electrons' and holes', whose masses depend strongly on the functional, and whose real carriers often hop as small polarons."}}, "run_times": {"this_property": ["r²SCAN+rVV10 single point with band energies, 4 runs (12 atoms, 4×4×4 k-mesh): from 7 s (bands at 52 k-points) to 40 s (bands at 320 k-points) on 16 vCPUs, summing to 85 s.", "BoltzTraP2, band interpolation and Boltzmann transport (12 atoms, 15 bands, 307 irreducible k-points): 5 s on 4 vCPUs (AMD EPYC).", "Together these used 23 vCPU-minutes."]}}